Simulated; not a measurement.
{"formula": "CuMnP2S6", "space_group": "C2", "property": "band gap", "method": {"name": "HSE06, without phonons or spin–orbit coupling", "program": "dft", "known_error": "In our tests on 44 magnetic insulators of 3d metals, HSE06 missed the measured gap, mostly an edge of absorption, by 0.7 eV on average, and was usually too wide."}, "notes": ["Whether the gap is direct is judged in the zone of the magnetic cell, which is twice as large as the crystal's primitive cell and folds its bands.", "HSE06 can hold up moments and open a false gap in a compound that is really a metal, as many with one d electron or a mixed valence are.", "The remaining notes are on the crystal's structure and ground state.", "r²SCAN+rVV10 can choose the wrong magnetic order, or give one to a crystal that really has none."], "caution": "The crystal's structure or ground state is in some doubt; see the notes after the results.", "values": {"band_gap_eV": 1.04, "gap_type": "indirect", "least_direct_gap_eV": 1.14}, "structure": {"cell": {"a": 6.034, "b": 10.13, "c": 6.846, "beta": 109.54}, "sites": [["Cu", "2a", 0, 0, 0], ["Mn", "2a", 0, 0.6558, 0], ["P", "4c", 0.0536, 0.3279, 0.1695], ["S", "4c", 0.245, 0.4925, 0.2601], ["S", "4c", 0.2449, 0.8306, 0.2328], ["S", "4c", 0.2386, 0.1573, 0.2466]], "relaxed_in": "r²SCAN+rVV10", "starting_structure": "a calculated one, made by putting other elements into a structure from the Materials Project or the Crystallography Open Database and relaxing it with the learned potential PET-OMat"}, "ground_state": {"method": "r²SCAN+rVV10", "program": "dft", "energy_above_hull_meV_per_atom": 25, "band_gap_eV": 0.22, "magnetic_order": "antiferromagnetic"}, "notes_on_the_results": {"notes": ["The remaining notes are on the crystal's structure and ground state.", "Calculated moments can open a gap as narrow as this crystal's in one that is really a metal, as r²SCAN's do in TaSe₂, though a real gap may also be wider."]}, "run_times": {"this_property": ["HSE06 single point with band energies (20 atoms, 18 k-points, bands at 10 k-points, spin-polarised): 2.2 min on 16 vCPUs (AMD EPYC)."]}}